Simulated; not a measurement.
{"material": "Fd-3m LiZn(100) on P4/nmm Ta₂Se(001)", "family": "joints between two conductors", "design": {"substrate": "Ta2Se", "film": "LiZn", "fit": 1}, "method": "One abrupt interface between two stoichiometric slabs in vacuum, at 0 K, with the film strained to the substrate. Indices are on the axes of each space group's standard setting. Each crystal was relaxed beforehand in r²SCAN+rVV10 in VASP. The learned potential PET-MAD ranked its faces and endings, and with D3 chose the arrangement, and but for magnetic metals and some other magnets set the film's thinning and inner displacements and each slab's far face, which DFT holds as they are. r²SCAN+rVV10 in our DFT code (PAW, 480 eV, dipole correction) relaxed up to 6 Å on each side of the interface, and the same atoms of each slab alone, for up to three pairs of endings. The values are those of the pair with the highest work of separation less the cost of its two cuts, which is the potential's less what the bare slabs gain in DFT.", "check_against_measurements": {"summary": "The works were compared with published values for 30 pairs. The 6 pairs of solid elements, whose values rest on estimated surface energies, were 0.27 J/m² off (root mean square), but the 24 of a metal on a carbide, nitride or boride, mostly measured as liquid drops and then raised by 28% (the median by which the solid metals' calculated surface energies exceed their liquids' measured surface tensions), were 1.3 J/m² too high on average, and their differences hardly beat predicting none (1.15 against 1.26 J/m²). The work functions of 41 faces, nearly all of elements, were 0.31 eV off, and 0.11 eV too low on average. Works between other compounds, and the distance, are unchecked. About a fifth of the library was added after this comparison: most of its magnets, ordered alloys and semimetals, every crystal of over 24 atoms, and those with Pr, Nd or a noble gas.", "properties": {"work of separation": {"bar": "missed, with an error in a change of 1.18 J/m², against a bar of 0.45 and 1.44 for predicting no change", "least_change_taken_as_resolved": "1.45 J/m²"}, "contact potential": {"bar": "missed, with an error in a change of 0.41 eV, against a bar of 0.30 and 0.82 for predicting no change", "least_change_taken_as_resolved": "0.45 eV"}}}, "warnings": ["Nothing tests how far the two crystals would react in time, or whether this interface could be grown. Other faces, endings or oxygen contents can give very different values."], "substrate": {"formula": "Ta2Se", "space_group": "P4/nmm", "lattice_lengths_A": [3.366, 3.366, 9.98], "face": "(001)", "cells_in_the_ending": 1, "outer_planes_before_relaxing": "Se, Ta at 1.2 Å, Ta at 2.8 Å", "on_the_relaxed_bare_face": "each element's outermost atom lies at a depth of 0.0 Å for Se and 1.2 Å for Ta", "bare_work_function_eV": 3.73}, "film": {"formula": "LiZn", "space_group": "Fd-3m", "lattice_lengths_A": [6.076, 6.076, 6.076], "face": "(100)", "cells_in_the_ending": 1, "outer_planes_before_relaxing": "LiZn, LiZn at 1.5 Å", "on_the_relaxed_bare_face": "each element's outermost atom lies at a depth of 0.0 Å for Li and 0.5 Å for Zn", "note": "The lattice lengths are the unstrained crystal's, and the bare levels the strained film's.", "bare_work_function_eV": 3.35}, "fit": "5 cells of LiZn(100) on 8 of Ta₂Se(001), with [031] along [110], in 90.7 Å² and 176 atoms; the film is strained by −0.9% and −0.9% in the plane and +1.4% along its normal", "values": {"work_of_separation_J_per_m2": 0.67, "shortest_distance_across_A": 2.45, "contact_potential_eV": -0.38}, "standard_errors": {}, "definitions": {"work_of_separation_J_per_m2": "The energy to part the interface into two relaxed slabs, with the film still strained.", "shortest_distance_across_A": "The shortest distance between an atom of the substrate and one of the film.", "contact_potential_eV": "The film's work function less the substrate's, on the bare faces that join."}, "search": ["the learned potential PET-MAD, with D3's dispersion, relaxed 32 placings, and has a work of separation of 0.95 J/m² for this one", "Ta₂Se ends, before relaxing and in one cell of its face, in Se, Ta at 1.2 Å, Ta at 2.8 Å", "LiZn ends, before relaxing and in one cell of its face, in LiZn, LiZn at 1.5 Å"], "other_endings": [], "bonding": "shortest distance across 2.45 Å (Li–Se, the film's atom first); contacts within 1.17 times their covalent radii and 0.7 Å of both atoms' shortest: Li–Se 7.7 per nm² at 2.45–2.80 Å, Zn–Se 3.3 per nm² at 2.60–2.83 Å, Li–Ta 1.1 per nm² at 3.33 Å", "structure": {"cell_A": [[6.733, 6.733, 0.0], [-6.733, 6.733, 0.0], [0.0, 0.0, 44.8]], "symbols": "Se Ta Ta Ta Ta Se Se Ta Ta Ta Ta Se Se Ta Ta Ta Ta Se Se Ta Ta Ta Ta Se Se Ta Ta Ta Ta Se Se Ta Ta Ta Ta Se Se Ta Ta Ta Ta Se Se Ta Ta Ta Ta Se Se Ta Ta Ta Ta Se Se Ta Ta Ta Ta Se Se Ta Ta Ta Ta Se Se Ta Ta Ta Ta Se Se Ta Ta Ta Ta Se Se Ta Ta Ta Ta Se Se Ta Ta Ta Ta Se Se Ta Ta Ta Ta Se Li Zn Li Zn Li Zn Li Zn Li Zn Li Zn Li Zn Li Zn Li Zn Li Zn Li Zn Li Zn Li Zn Li Zn Li Zn Li Zn Li Zn Li Zn Li Zn Li Zn Li Zn Li Zn Li Zn Li Zn Li Zn Li Zn Li Zn Li Zn Li Zn Li Zn Li Zn Li Zn Li Zn Li Zn Li Zn Li Zn Li Zn Li Zn Li Zn Li Zn", "substrate_atoms": 96, "positions_from_the_learned_potential_A": [[-3.37, 5.05, 7.22], [-1.69, 3.36, 8.43], [-3.37, 5.05, 10.03], [-1.68, 3.37, 11.55], [-3.37, 5.05, 13.18], [-1.68, 3.37, 14.39], [-3.37, 5.05, 17.17], [-1.68, 3.37, 18.38], [-3.37, 5.05, 20.01], [-1.69, 3.37, 21.53], [-3.37, 5.04, 23.13], [-1.65, 3.36, 24.47], [-3.37, 8.42, 7.22], [-1.69, 6.73, 8.43], [-3.37, 8.42, 10.03], [-1.68, 6.73, 11.55], [-3.37, 8.42, 13.18], [-1.68, 6.73, 14.39], [-3.37, 8.42, 17.17], [-1.68, 6.73, 18.38], [-3.37, 8.42, 20.01], [-1.69, 6.74, 21.52], [-3.36, 8.41, 23.12], [-1.65, 6.71, 24.34], [-0.0, 1.69, 7.22], [-5.05, 6.73, 8.43], [0.0, 1.68, 10.03], [-5.05, 6.73, 11.55], [0.0, 1.68, 13.18], [-5.05, 6.73, 14.39], [0.0, 1.68, 17.17], [-5.05, 6.73, 18.38], [0.0, 1.68, 20.01], [-5.05, 6.73, 21.52], [0.0, 1.68, 23.12], [-5.03, 6.75, 24.39], [-0.0, 5.05, 7.22], [1.68, 3.36, 8.43], [0.0, 5.05, 10.03], [1.68, 3.37, 11.55], [-0.0, 5.05, 13.18], [1.68, 3.37, 14.39], [-0.0, 5.05, 17.17], [1.68, 3.37, 18.38], [-0.0, 5.05, 20.01], [1.69, 3.36, 21.52], [0.01, 5.02, 23.15], [1.71, 3.36, 24.38], [-0.0, 8.42, 7.22], [1.68, 6.73, 8.43], [0.0, 8.42, 10.03], [1.68, 6.73, 11.55], [-0.0, 8.42, 13.18], [1.68, 6.73, 14.39], [-0.0, 8.42, 17.17], [1.68, 6.73, 18.38], [-0.0, 8.42, 20.01], [1.68, 6.73, 21.51], [0.01, 8.43, 23.13], [1.69, 6.76, 24.3], [-0.0, 11.78, 7.22], [1.68, 10.1, 8.43], [0.0, 11.78, 10.03], [1.68, 10.1, 11.55], [-0.0, 11.78, 13.18], [1.68, 10.1, 14.39], [-0.0, 11.78, 17.17], [1.68, 10.1, 18.38], [-0.0, 11.78, 20.01], [1.68, 10.09, 21.53], [0.02, 11.79, 23.14], [1.65, 10.1, 24.4], [3.36, 5.05, 7.22], [-1.69, 10.1, 8.43], [3.37, 5.05, 10.03], [-1.68, 10.1, 11.55], [3.37, 5.05, 13.18], [-1.68, 10.1, 14.39], [3.37, 5.05, 17.17], [-1.68, 10.1, 18.38], [3.37, 5.05, 20.01], [-1.68, 10.1, 21.52], [3.37, 5.05, 23.12], [-1.69, 10.09, 24.36], [3.36, 8.42, 7.22], [5.05, 6.73, 8.43], [3.37, 8.42, 10.03], [5.05, 6.73, 11.55], [3.37, 8.42, 13.18], [5.05, 6.73, 14.39], [3.37, 8.42, 17.17], [5.05, 6.73, 18.38], [3.37, 8.42, 20.01], [5.04, 6.74, 21.52], [3.39, 8.44, 23.14], [5.07, 6.74, 24.38], [6.42, 6.94, 37.58], [-4.36, 8.29, 37.14], [-5.02, 6.27, 35.72], [0.36, 2.23, 35.81], [-4.35, 8.29, 34.19], [6.42, 6.94, 34.27], [0.36, 2.23, 32.75], [-5.02, 6.27, 32.74], [6.43, 6.93, 31.21], [-4.35, 8.27, 31.24], [-5.02, 6.25, 29.73], [0.35, 2.22, 29.75], [-4.35, 8.33, 28.33], [6.41, 6.95, 28.22], [0.38, 2.19, 26.35], [-5.0, 6.27, 26.94], [-3.01, 5.59, 37.58], [-0.32, 6.94, 37.14], [-0.98, 4.92, 35.72], [-2.33, 7.62, 35.81], [-0.31, 6.94, 34.19], [-3.0, 5.6, 34.27], [-2.33, 7.61, 32.75], [-0.98, 4.92, 32.74], [-3.01, 5.59, 31.21], [-0.31, 6.94, 31.25], [-0.99, 4.93, 29.78], [-2.33, 7.62, 29.72], [-0.32, 6.96, 28.28], [-2.96, 5.6, 28.2], [-2.44, 7.7, 26.47], [-0.94, 4.99, 26.77], [-1.66, 9.63, 37.58], [1.03, 10.98, 37.14], [0.36, 8.96, 35.72], [-0.99, 11.66, 35.81], [1.03, 10.98, 34.19], [-1.66, 9.63, 34.27], [-0.98, 11.65, 32.75], [0.36, 8.96, 32.74], [-1.67, 9.62, 31.23], [1.04, 10.99, 31.24], [0.36, 8.97, 29.81], [-0.97, 11.64, 29.75], [1.0, 10.96, 28.26], [-1.64, 9.64, 28.21], [-1.04, 11.72, 26.37], [0.37, 8.9, 26.75], [2.38, 8.28, 37.58], [-1.66, 2.9, 37.14], [4.4, 7.61, 35.72], [3.05, 10.31, 35.81], [-1.66, 2.9, 34.19], [2.38, 8.29, 34.27], [3.06, 10.31, 32.75], [4.4, 7.61, 32.74], [2.39, 8.3, 31.23], [-1.67, 2.91, 31.25], [4.4, 7.63, 29.76], [3.06, 10.32, 29.69], [-1.62, 2.92, 28.27], [2.37, 8.3, 28.22], [-3.57, 3.59, 26.42], [4.35, 7.59, 26.87], [1.03, 4.24, 37.58], [3.72, 5.6, 37.14], [3.06, 3.57, 35.72], [1.71, 6.27, 35.81], [3.73, 5.6, 34.19], [1.04, 4.25, 34.27], [1.71, 6.27, 32.75], [3.06, 3.58, 32.74], [1.03, 4.27, 31.23], [3.73, 5.61, 31.25], [3.06, 3.58, 29.8], [1.71, 6.28, 29.72], [3.76, 5.57, 28.35], [1.01, 4.22, 28.23], [1.76, 6.18, 26.65], [3.06, 3.62, 26.85]], "relaxed_positions_A": [[-3.37, 5.05, 7.22], [-1.69, 3.36, 8.43], [-3.37, 5.05, 10.03], [-1.68, 3.37, 11.55], [-3.37, 5.05, 13.18], [-1.68, 3.37, 14.39], [-3.37, 5.05, 17.17], [-1.68, 3.37, 18.38], [-3.37, 5.05, 20.01], [-1.68, 3.37, 21.52], [-3.38, 5.05, 23.14], [-1.66, 3.37, 24.41], [-3.37, 8.42, 7.22], [-1.69, 6.73, 8.43], [-3.37, 8.42, 10.03], [-1.68, 6.73, 11.55], [-3.37, 8.42, 13.18], [-1.68, 6.73, 14.39], [-3.37, 8.42, 17.17], [-1.68, 6.73, 18.38], [-3.37, 8.42, 20.01], [-1.69, 6.73, 21.51], [-3.37, 8.4, 23.15], [-1.67, 6.71, 24.34], [-0.0, 1.69, 7.22], [-5.05, 6.73, 8.43], [0.0, 1.68, 10.03], [-5.05, 6.73, 11.55], [0.0, 1.68, 13.18], [-5.05, 6.73, 14.39], [0.0, 1.68, 17.17], [-5.05, 6.73, 18.38], [0.0, 1.68, 20.01], [-5.05, 6.73, 21.51], [0.01, 1.69, 23.14], [-5.06, 6.74, 24.39], [-0.0, 5.05, 7.22], [1.68, 3.36, 8.43], [0.0, 5.05, 10.03], [1.68, 3.37, 11.55], [0.0, 5.05, 13.18], [1.68, 3.37, 14.39], [0.0, 5.05, 17.17], [1.68, 3.37, 18.38], [0.0, 5.05, 20.01], [1.69, 3.37, 21.51], [0.0, 5.04, 23.15], [1.71, 3.37, 24.38], [-0.0, 8.42, 7.22], [1.68, 6.73, 8.43], [0.0, 8.42, 10.03], [1.68, 6.73, 11.55], [0.0, 8.42, 13.18], [1.68, 6.73, 14.39], [0.0, 8.42, 17.17], [1.68, 6.73, 18.38], [0.0, 8.42, 20.01], [1.69, 6.73, 21.51], [-0.01, 8.42, 23.15], [1.69, 6.75, 24.31], [-0.0, 11.78, 7.22], [1.68, 10.1, 8.43], [0.0, 11.78, 10.03], [1.68, 10.1, 11.55], [0.0, 11.78, 13.18], [1.68, 10.1, 14.39], [0.0, 11.78, 17.17], [1.68, 10.1, 18.38], [0.0, 11.78, 20.01], [1.69, 10.1, 21.52], [-0.0, 11.8, 23.15], [1.64, 10.09, 24.37], [3.36, 5.05, 7.22], [-1.69, 10.1, 8.43], [3.37, 5.05, 10.03], [-1.68, 10.1, 11.55], [3.37, 5.05, 13.18], [-1.68, 10.1, 14.39], [3.37, 5.05, 17.17], [-1.68, 10.1, 18.38], [3.37, 5.05, 20.01], [-1.68, 10.1, 21.51], [3.38, 5.06, 23.16], [-1.68, 10.09, 24.35], [3.36, 8.42, 7.22], [5.05, 6.73, 8.43], [3.37, 8.42, 10.03], [5.05, 6.73, 11.55], [3.37, 8.42, 13.18], [5.05, 6.73, 14.39], [3.37, 8.42, 17.17], [5.05, 6.73, 18.38], [3.37, 8.42, 20.01], [5.05, 6.74, 21.51], [3.39, 8.43, 23.15], [5.06, 6.76, 24.39], [6.42, 6.93, 37.77], [-4.36, 8.28, 37.33], [-5.02, 6.26, 35.91], [0.36, 2.23, 36.0], [-4.35, 8.28, 34.38], [6.42, 6.94, 34.46], [0.36, 2.22, 32.94], [-5.02, 6.26, 32.93], [6.43, 6.93, 31.39], [-4.35, 8.28, 31.4], [-5.02, 6.25, 29.84], [0.35, 2.22, 29.87], [-4.36, 8.32, 28.36], [6.41, 6.94, 28.25], [0.39, 2.21, 26.41], [-5.02, 6.26, 26.94], [-3.01, 5.59, 37.77], [-0.32, 6.94, 37.33], [-0.98, 4.92, 35.91], [-2.33, 7.61, 36.0], [-0.31, 6.94, 34.38], [-3.0, 5.59, 34.46], [-2.33, 7.61, 32.94], [-0.98, 4.92, 32.93], [-3.01, 5.59, 31.39], [-0.31, 6.94, 31.4], [-1.0, 4.92, 29.89], [-2.33, 7.61, 29.84], [-0.32, 6.97, 28.36], [-2.97, 5.58, 28.23], [-2.39, 7.69, 26.54], [-0.93, 4.97, 26.84], [-1.66, 9.63, 37.77], [1.03, 10.98, 37.33], [0.36, 8.96, 35.91], [-0.99, 11.65, 36.0], [1.04, 10.98, 34.38], [-1.66, 9.63, 34.46], [-0.98, 11.65, 32.94], [0.36, 8.96, 32.93], [-1.66, 9.62, 31.41], [1.04, 10.98, 31.41], [0.37, 8.97, 29.91], [-0.96, 11.64, 29.89], [1.0, 10.93, 28.29], [-1.62, 9.65, 28.25], [-1.09, 11.71, 26.38], [0.35, 8.88, 26.75], [2.38, 8.28, 37.77], [-1.66, 2.9, 37.33], [4.4, 7.61, 35.91], [3.05, 10.3, 36.0], [-1.66, 2.9, 34.38], [2.38, 8.28, 34.46], [3.06, 10.3, 32.94], [4.4, 7.61, 32.93], [2.39, 8.28, 31.39], [-1.66, 2.89, 31.41], [4.4, 7.61, 29.87], [3.05, 10.31, 29.83], [-1.64, 2.9, 28.33], [2.36, 8.31, 28.25], [-3.58, 3.56, 26.44], [4.36, 7.58, 26.89], [1.03, 4.24, 37.77], [3.72, 5.59, 37.33], [3.06, 3.57, 35.91], [1.71, 6.26, 36.0], [3.73, 5.59, 34.38], [1.04, 4.24, 34.46], [1.71, 6.26, 32.94], [3.06, 3.57, 32.93], [1.04, 4.26, 31.39], [3.73, 5.59, 31.41], [3.06, 3.57, 29.91], [1.71, 6.27, 29.83], [3.77, 5.55, 28.39], [1.01, 4.2, 28.3], [1.76, 6.17, 26.69], [3.06, 3.61, 26.85]], "largest_force_eV_per_A": 0.035}, "run_times": ["structure search with the learned potential PET-MAD and D3 (176 atoms): 182 s on 16 vCPUs (AMD EPYC).", "r²SCAN+rVV10 relaxation of a slab in our DFT code, 3 runs (80 to 176 atoms): 35 to 301 s each on 16 vCPUs (AMD EPYC, Intel Xeon).", "r²SCAN+rVV10 single point of a slab in our DFT code (176 atoms): 315 s on 60 vCPUs (Intel Xeon).", "r²SCAN+rVV10 single point of a slab in our DFT code, 2 runs (80 to 96 atoms): 28 to 176 s each on 16 vCPUs (AMD EPYC, Intel Xeon)."]}